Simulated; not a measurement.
{"formula": "K2BaGeSe4", "space_group": "I-42m", "property": "band gap", "method": {"name": "HSE06, without phonons or spin–orbit coupling, but for the values that name the coupling", "program": "dft", "known_error": "In our tests on 150 semiconductors to which it gave 1 to 4 eV, HSE06 missed the measured gap by 0.3 eV on average, and was up to about 1 eV too narrow in ionic ones."}, "notes": ["Coordinates of k are in the reciprocal axes of the conventional cell."], "structure": {"cell": {"a": 7.823, "c": 7.757}, "sites": [["K", "4c", 0, 0.5, 0], ["Ba", "2a", 0, 0, 0], ["Ge", "2b", 0, 0, 0.5], ["Se", "8i", 0.1777, 0.1777, 0.3237]], "relaxed_in": "r²SCAN+rVV10", "starting_structure": "a calculated one, made by putting other elements into a structure from the Materials Project or the Crystallography Open Database and relaxing it with the learned potential PET-OMat"}, "values": {"band_gap_eV": 2.69, "gap_type": "direct", "valence_top_at": "zone-boundary point k = (1, 0, 0)", "conduction_bottom_at": "zone-boundary point k = (1, 0, 0)", "least_direct_gap_eV": 2.69, "band_gap_with_spin_orbit_eV": 2.67}, "ground_state": {"method": "r²SCAN+rVV10", "program": "dft", "energy_above_hull_meV_per_atom": 28, "band_gap_eV": 2.07, "magnetic_order": "none"}, "notes_on_the_results": {"notes": ["The gap with spin–orbit coupling is HSE06's, less the 0.02 eV that the coupling takes from the gap in r²SCAN on this structure."]}, "run_times": {"this_property": ["HSE06 single point with band energies (8 atoms, 32 k-points, bands at 1 k-point): 7 s on 16 vCPUs (AMD EPYC).", "r²SCAN single point, 2 runs (8 atoms): 9 s (32 k-points) and 20 s (192 k-points) on 4 vCPUs (Intel Xeon).", "r²SCAN single point with band energies, 2 runs (8 atoms, 32 k-points): 9 s (bands at 3 k-points) and 17 s (bands at 34 k-points) on 4 vCPUs (Intel Xeon).", "r²SCAN+SOC single point with band energies (8 atoms, 32 k-points, with a search for the band edges over many further k-points): 35 s on 16 vCPUs (Intel Xeon).", "Together these used 15 vCPU-minutes.", "Of these, the runs added for a study of the band edges with spin–orbit coupling (methods run: r²SCAN, r²SCAN+SOC) used 13 vCPU-minutes.", "A calculation may also rest on runs that weren't added for it."]}}